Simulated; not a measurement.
{"formula": "TiZnInGa", "space_group": "Pmmm", "property": "electric field gradients and quadrupole couplings", "method": {"name": "r²SCAN", "program": "dft", "known_error": "In our tests on 74 crystals, 83 quadrupole couplings of various elements lay typically 10% from the measured ones, and within 25% four times in five, though small ones can be far off."}, "notes": ["The gradients are for atoms at rest. Vzz is the tensor's principal value of largest size. A coupling is the size of eQVzz/h, for the isotope's tabulated quadrupole moment Q (Stone, IAEA, INDC(NDS)-0833, 2021).", "Spin–orbit coupling is left out, which can move the gradients at and beside In. In our tests it moved some heavy elements' by next to nothing, and Bi's in Bi₂Se₃ by over half."], "caution": "Some of these results are doubtful; see the notes after them.", "structure": {"cell": {"a": 4.011, "b": 4.023, "c": 4.143}, "sites": [["Ti", "1a", 0, 0, 0], ["Zn", "1g", 0, 0.5, 0.5], ["In", "1d", 0.5, 0, 0.5], ["Ga", "1f", 0.5, 0.5, 0]], "relaxed_in": "r²SCAN", "starting_structure": "a calculated one from the Alexandria database"}, "values": {"sites": {"Ti": {"Vzz_1e21_V_per_m2": 0.4, "asymmetry": 0.24, "isotope": "49Ti", "quadrupole_coupling_size_MHz": 2.37, "highest_NQR_line_MHz": 0.504}, "Zn": {"Vzz_1e21_V_per_m2": 4.26, "asymmetry": 0.24, "isotope": "67Zn", "quadrupole_coupling_size_MHz": 12.6, "highest_NQR_line_MHz": 3.73}, "In": {"Vzz_1e21_V_per_m2": 11.7, "asymmetry": 0.4, "isotope": "115In", "quadrupole_coupling_size_MHz": 218, "highest_NQR_line_MHz": 35.9}, "Ga": {"Vzz_1e21_V_per_m2": 7.72, "asymmetry": 0.15, "Vzz_axis": "along c", "isotope": "69Ga", "quadrupole_coupling_size_MHz": 31.9, "highest_NQR_line_MHz": 16.0}}}, "ground_state": {"method": "r²SCAN", "program": "dft", "energy_above_hull_meV_per_atom": 86, "magnetic_order": "none"}, "notes_on_the_results": {"notes": ["By Löwdin's projections, Ga's p orbital along the axis of Vzz holds 0.76 electrons, and the two across it 0.93 each on average. These counts move charge from anions to cations, so they compare only between sites with like neighbours, and to about 0.03 electron. In our tests an imbalance of under 0.2 electron followed the gradient poorly.", "At Ti, Zn and In, a coarser mesh of k-points may change the gradient by up to a quarter, or by 0.04 × 10²¹ V/m² where it is small."]}, "run_times": {"this_property": ["r²SCAN single point with electric field gradients, 2 runs (4 atoms): 15 s (5,850 k-points) and 45 s (15,120 k-points) on 16 vCPUs.", "r²SCAN single point (4 atoms, 3,168 k-points): 51 s on 4 vCPUs (Intel Xeon).", "Together these used 19 vCPU-minutes."]}}